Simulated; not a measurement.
{"formula": "SrMgGa3", "space_group": "I-4m2", "property": "orbital make-up of the electronic states", "method": {"name": "r²SCAN, with Löwdin's projections of the states", "program": "our DFT code", "known_error": "In our tests on 61 crystals, our DFT code and VASP agreed within 0.05 eV on a centre and 1 point on a share nine times in ten, but another choice of orbitals often changes a share by 10 to 60% of itself, and typically moves a centre by 0.1 eV, or by 0.3 for an early metal's d and 0.7 for a metal's p."}, "notes": ["Our DFT code projects the states on free atoms' orbitals, made orthogonal by Löwdin's method, and our own script averages over energy, so counts and shares are approximate.", "A shell's centre is the mean energy of the middle 80% of its filled states, over all its element's atoms, and its marks are the means around their 10% and 90% points. Its count includes its share of the bonds, so a formally empty shell has one too.", "Energies are from the Fermi level, and states are counted down to −17 eV. A shell may have gaps between its marks, so its centre is a mean and needn't be a level. Weight in a distant band can pull a mark far out, and the centre too.", "Densities of states are of both spins, and are converged to about 5%, except beside narrow peaks and in dips. Those at the Fermi level are averaged over about 0.1 eV, so beside a steep edge they take in its tail.", "The rest of the states lies in shells that aren't named, such as most elements' outer s, or in no orbital, as between the atoms. Most metals' empty p shells aren't projected on, so their neighbours' counts and shares take in part of that weight.", "The empty d shell of Sr is projected on for the shares, and not for the counts.", "The d shell of Sr is wide enough to take in part of the neighbours' states, so its weight at the Fermi level can be too high."], "values": {"filled_shells": {"Ga 4s": {"electrons_per_atom": 1.2, "centre_eV": -6.61, "lower_mark_eV": -9.0, "upper_mark_eV": -2.7}, "Ga 4p": {"electrons_per_atom": 2.7, "centre_eV": -2.69, "lower_mark_eV": -6.9, "upper_mark_eV": -0.7}}, "states_at_the_fermi_level_per_eV_per_atom": 0.25, "mean_states_per_eV_per_atom_in_ranges_from_the_fermi_level": {"−1.5 to 0 eV": 0.41, "−0.3 to 0 eV": 0.25, "0 to 0.3 eV": 0.24, "0 to 1.5 eV": 0.33}, "shares_at_the_fermi_level_percent": {"Ga 4p": 61, "Sr 4d": 24, "Ga 4s": 7, "the rest": 7}, "states_at_the_fermi_level_per_eV_per_atom_of_its_element": {"Sr 4d": 0.3, "Ga 4s": 0.029, "Ga 4p": 0.26}}, "structure": {"cell": {"a": 4.38, "c": 11.451}, "sites": [["Sr", "2a", 0, 0, 0], ["Mg", "2c", 0, 0.5, 0.25], ["Ga", "2d", 0, 0.5, 0.75], ["Ga", "4e", 0, 0, 0.3892]], "relaxed_in": "r²SCAN", "starting_structure": "a calculated one from the Open Quantum Materials Database"}, "ground_state": {"method": "r²SCAN", "program": "our DFT code", "energy_above_hull_meV_per_atom": 0, "magnetic_order": "none"}, "notes_on_the_results": {"notes": ["Within 1.5 eV of the Fermi level the density of states, per eV and atom and averaged over about 0.1 eV, is highest (0.70) at −1.40 eV. It stays above half of that from −2.33 to −0.73 eV, which reaches beyond those 1.5 eV. Within 1.5 eV of the Fermi level it is lowest (0.20) at +0.30 eV."]}, "run_times": {"this_property": ["Our DFT code, r²SCAN single point with density of states, 2 runs (5 atoms, 9×9×9 k-mesh, 16×16×16 k-mesh for the density of states): 54 to 60 s each on 4 vCPUs (AMD EPYC).", "Of these, the runs added for the analysis of the shells (methods run: r²SCAN) used 3.6 vCPU-minutes.", "Of these, the runs added for the analysis of the Fermi level (methods run: r²SCAN) used 4.0 vCPU-minutes.", "A calculation may also rest on runs that weren't added for it."]}}